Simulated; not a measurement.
{"property": "hyperfine couplings of a paramagnetic defect, as ESR and ENDOR would see them", "host": "monoclinic ZrO₂", "formula": "ZrO2", "defect": "N on a site of O next to Sc on a site of Zr", "symbol": "N_O–Sc_Zr", "charge": 1, "spin_S": "1/2", "lies_on": "site 2 of O's 2 kinds (3 Zr at a mean 2.09 Å in the crystal)", "method": "Every coupling is calculated by DFT, and not measured, in the plane-wave PAW program VASP 6.6.1 (a patched build), with the tensors as in Szász, Hornos, Marsman and Gali (Phys. Rev. B 88, 075202). Each is under its method's name: the screened hybrid HSE06; DD-PBE0, an unscreened hybrid with a share of 1/ε∞ = 0.206 of exact exchange (with ε∞ from r²SCAN in our DFT code); the meta-GGA r²SCAN; or the GGA PBEsol. With less exact exchange a trapped carrier tends to spread further. The cell has 144 sites, on r²SCAN's lattice from our DFT code, with the Γ point alone, a cutoff of 400 eV and the PAW files N, O, Sc_sv and Zr_sv_GW. The starting structure and the spin came from an earlier search over sites, shapes and spins, in r²SCAN and HSE06 in our DFT code. HSE06 relaxed it at that spin, aiming at forces under 0.05 eV/Å. Each method was then made self-consistent at that one structure and spin, from HSE06's orbitals. The contact term includes VASP's perturbative term for the core's polarisation at N, O and Sc, which VASP finds with a GGA's potential in every method. It leaves out the frozen core's polarisation at Zr. The calculation is scalar-relativistic, with no spin–orbit coupling, and so has no g shift and no orbital term. It has no vibrations either. Nuclear spins, moments and abundances are from EasySpin's table, after Stone (IAEA INDC(NDS)-0658 and 0650).", "lab_check": "For nuclei other than transition-metal guests' own, the method passed its check against 73 measured couplings of 45 centres: HSE06's median error in a coupling's size was 7%, with 65 within 30%. DD-PBE0's was 7%, r²SCAN's 10% and PBEsol's 19%. HSE06's median error in 16 measured quadrupole couplings' sizes was 8%, and 58 of 71 centres had the point group of their source's model. Signs weren't checked, and many of the measured values were read from abstracts or from others' tables. Another 8 measured centres have no finished calculation.", "known_error": "In tests in HSE06 on a few centres, the largest coupling of the atom with the most spin changed by up to 7% in a cell twice as large (5 centres, in SiC, AlN, Si₃N₄ and HfO₂), by up to 3% with a higher cutoff and finer grids (9 centres), and by under 1% when relaxed further (10). In the first two of those tests, weaker couplings changed by up to 11% and 6%. All of those were at the Γ point. For five more centres in smaller cells of InGaZnO₄, In₂O₃ and ZnO, three of them at a mean-value point, the higher cutoff and finer grids changed none by over 4%. In narrower gaps the spin reaches further, and the errors are larger: for Se⁺ in Si, in PBEsol, 512 sites on a mesh changed the nearest Si's coupling by about 20%, and a weaker one by over a factor of two. Each PAW file was tested on a few small radicals or free ions, against all-electron X2C in PySCF in the same functional, with the coupling's operator by our own code. Each isotope below has VASP's error in a for the worst test with s-like spin, and for the worst with pure p or d spin, whose a comes from polarisation alone, where there was such a test. Those errors are percentages of the all-electron HSE06 value, and a positive one lies on the side away from zero. With p or d spin, much of r²SCAN's and PBEsol's difference from HSE06 in a is this error in the core's treatment, so b and the atoms' spins compare the functionals more fairly. The field gradients weren't tested in that way. Quadrupole couplings of B, Zn, Ga, Ge and In may be somewhat off. Searching 61 defects again, with three times the random moves, found a lower state at 7 of their 183 stable charges (4%).", "definitions": "Couplings are for H = S·A·I, with the state's whole spin S, and include the sign of the isotope's magnetic moment. The isotropic part a is the contact term. The axial part b is half of the dipolar principal value of largest size, so an axial tensor has a + 2b along its axis and a − b across it. At g = 2, 28.0 MHz splits a line by 1 mT. Vzz is the electric field gradient's principal value of largest size, and η is |Vxx − Vyy|/|Vzz|. In the methods other than HSE06, b and Vzz are from the principal values whose axes lie nearest to HSE06's. An atom's spin is the net spin, in electrons, of all the space that is nearer to it than to any other atom, so a vacancy's is shared among its neighbours. The parts by angular momentum are those within its PAW sphere, which misses much of a diffuse orbital and can take in some of a neighbour's. Places are in Å from the defect's middle. They and the axes are in the Cartesian frame of the primitive cell below. A small v is a vacancy.", "notes": ["A small a of Zr is rough, and wasn't used in finding the point group. The couplings were calculated with VASP's fine grid doubled. "], "structure_in_HSE06": {"in_words": "One N lies 0.85 Å from a 3-fold site of O, with 1 O at 1.38 Å, 1 Sc at 2.13 Å and 1 Zr at 2.25 Å. One Sc lies on a 7-fold site of Zr, with 6 O at 2.06 to 2.27 Å and 1 N at 2.13 Å. Those two atoms are 2.13 Å apart.", "atoms_as_element_x_y_z_spin": ["N -0.68 0.82 -0.08 0.79", "Sc 0.68 -0.82 0.08 0.00", "O -0.51 0.43 -1.40 0.12", "O 1.27 -2.19 1.50 0.00", "O -1.18 -1.78 -0.28 0.02", "O 1.67 -2.22 -1.18 0.00", "O 2.08 0.49 -0.99 0.00", "O 1.56 0.43 1.71 0.00", "Zr -2.50 2.04 0.40 0.00", "O -3.16 0.49 -0.92 0.01", "O -1.21 3.51 -0.26 0.02"]}, "spin_on_all_atoms_by_element": {"HSE06": {"N": 0.79, "O": 0.2, "Sc": 0.0, "Zr": 0.01}, "DD-PBE0": {"N": 0.78, "O": 0.21, "Sc": 0.0, "Zr": 0.02}, "r²SCAN": {"N": 0.77, "O": 0.22, "Sc": -0.01, "Zr": 0.02}, "PBEsol": {"N": 0.71, "O": 0.26, "Sc": 0.0, "Zr": 0.03}}, "isotopes": {"¹⁴N": {"I": "1", "γ/2π_MHz/T": 3.078, "Q_barn": 0.02044, "natural_abundance_percent": 99.632, "tests_on_radicals": {"with s-like spin": {"all_electron_a_in_HSE06_MHz": 127, "VASP's_error_percent": {"HSE06": 2, "r²SCAN": 13, "PBEsol": 5}}, "with pure p spin": {"all_electron_a_in_HSE06_MHz": 26.2, "VASP's_error_percent": {"HSE06": 6, "r²SCAN": 67, "PBEsol": 22}}, "VASP's_error_in_b_in_HSE06_percent": 3}}, "⁴⁵Sc": {"I": "7/2", "γ/2π_MHz/T": 10.359, "Q_barn": -0.22, "natural_abundance_percent": 100.0, "tests_on_radicals": {"with pure d spin": {"all_electron_a_in_HSE06_MHz": -230, "VASP's_error_percent": {"HSE06": 3, "r²SCAN": -24, "PBEsol": 4}}, "with s-like spin": {"all_electron_a_in_HSE06_MHz": 1569, "VASP's_error_percent": {"HSE06": -4, "r²SCAN": 1, "PBEsol": -4}}, "VASP's_error_in_b_in_HSE06_percent": 13}}, "¹⁷O": {"I": "5/2", "γ/2π_MHz/T": -5.774, "Q_barn": -0.0256, "natural_abundance_percent": 0.038, "tests_on_radicals": {"with s-like spin": {"all_electron_a_in_HSE06_MHz": -275, "VASP's_error_percent": {"HSE06": 3, "r²SCAN": 15, "PBEsol": 6}}, "with pure p spin": {"all_electron_a_in_HSE06_MHz": -58.8, "VASP's_error_percent": {"HSE06": 5, "r²SCAN": 69, "PBEsol": 19}}, "VASP's_error_in_b_in_HSE06_percent": 2}}, "⁹¹Zr": {"I": "5/2", "γ/2π_MHz/T": -3.975, "Q_barn": -0.176, "natural_abundance_percent": 11.22, "tests_on_radicals": {"with pure d spin": {"all_electron_a_in_HSE06_MHz": 241, "VASP's_error_percent": {"HSE06": 16, "r²SCAN": 58}}, "with s-like spin": {"all_electron_a_in_HSE06_MHz": -255, "VASP's_error_percent": {"HSE06": -12, "r²SCAN": -9, "PBEsol": -10}}, "VASP's_error_in_b_in_HSE06_percent": 0}}}, "about_the_shells": "No symmetry was imposed on the runs. The approximate point group has those of the crystal's operations that keep the nearby atoms within 0.07 Å (0.2 Å in a flexible network, if its bonds match), and the main spins and their couplings within 15%, in HSE06 or on a mesh if one was run. Spins and tensors are averaged over it, since the supercell and its k-point often have less symmetry than the defect. Where they split like nuclei by more than that, the group found is too low. A shell is the nuclei of one element that lie about as far from the defect's middle and whose principal values match within about 5% of the largest, by symmetry or by chance. Its values are their mean, and its place, neighbours and axis are those of one of them. Only the defect's own atoms, those with the most spin and the most strongly coupled are given, and none that lies nearly as close to the defect's image in the next cell. The values are for one frozen structure, whose spin can be gathered on fewer atoms than ESR finds. A real centre that hops or tunnels between like distortions shows their average, and one on another of the host's sites may differ.", "approximate_point_group": "C1", "shells": [{"nucleus": "¹⁴N", "count": 1, "role": "the defect's own and the one with the most spin in HSE06", "place_Å": "-0.68 0.82 -0.08", "neighbours": "1 O at 1.38 Å, 1 Sc at 2.13 Å and 1 Zr at 2.25 Å", "spin_on_each_atom": {"HSE06": 0.787, "DD-PBE0": 0.777, "r²SCAN": 0.772, "PBEsol": 0.712}, "spin_in_its_sphere_in_HSE06": {"s": 0.021, "p": 0.521}, "isotropic_a_MHz": {"HSE06": 31.8, "DD-PBE0": 29.5, "r²SCAN": 56.9, "PBEsol": 20.3}, "core's_part_of_a_in_HSE06_MHz": -40.0, "axial_b_MHz": {"HSE06": 40.0, "DD-PBE0": 39.6, "r²SCAN": 40.3, "PBEsol": 35.7}, "principal_values_in_HSE06_MHz": [112, -9.64, -6.87], "axis_of_b_in_HSE06": "0.62 0.78 -0.13", "quadrupole_coupling_eQVzz/h_MHz": {"HSE06": -7.22, "DD-PBE0": -7.17, "r²SCAN": -7.18, "PBEsol": -6.68}, "η_in_HSE06": 0.48}, {"nucleus": "⁴⁵Sc", "count": 1, "role": "the defect's own", "place_Å": "0.68 -0.82 0.08", "from_the_nearest_atom_with_the_most_spin_Å": 2.13, "neighbours": "6 O at 2.06 to 2.27 Å and 1 N at 2.13 Å", "spin_on_each_atom": {"HSE06": -0.004, "DD-PBE0": -0.004, "r²SCAN": -0.006, "PBEsol": -0.002}, "spin_in_its_sphere_in_HSE06": {"s": -0.001, "p": -0.001, "d": -0.007}, "isotropic_a_MHz": {"HSE06": -6.73, "DD-PBE0": -6.25, "r²SCAN": -9.04, "PBEsol": -4.45}, "core's_part_of_a_in_HSE06_MHz": 1.23, "axial_b_MHz": {"HSE06": 1.29, "DD-PBE0": 1.31, "r²SCAN": 1.31, "PBEsol": 1.4}, "principal_values_in_HSE06_MHz": [-8.97, -7.08, -4.15], "axis_of_b_in_HSE06": "0.94 -0.18 -0.30", "quadrupole_coupling_eQVzz/h_MHz": {"HSE06": 22.0, "DD-PBE0": 22.1, "r²SCAN": 22.4, "PBEsol": 22.0}, "η_in_HSE06": 0.45}, {"nucleus": "¹⁷O", "count": 1, "place_Å": "-0.51 0.43 -1.40", "from_the_nearest_atom_with_the_most_spin_Å": 1.38, "neighbours": "1 N at 1.38 Å, 1 Sc at 2.27 Å and 2 Zr at 2.28 Å", "spin_on_each_atom": {"HSE06": 0.119, "DD-PBE0": 0.122, "r²SCAN": 0.121, "PBEsol": 0.136}, "spin_in_its_sphere_in_HSE06": {"s": 0.002, "p": 0.086}, "isotropic_a_MHz": {"HSE06": -12.1, "DD-PBE0": -11.0, "r²SCAN": -23.3, "PBEsol": -5.4}, "core's_part_of_a_in_HSE06_MHz": 16.1, "axial_b_MHz": {"HSE06": -21.9, "DD-PBE0": -22.2, "r²SCAN": -21.4, "PBEsol": -23.1}, "principal_values_in_HSE06_MHz": [-55.9, 11.6, 8.04], "axis_of_b_in_HSE06": "0.58 0.80 -0.14", "quadrupole_coupling_eQVzz/h_MHz": {"HSE06": -11.6, "DD-PBE0": -11.5, "r²SCAN": -11.5, "PBEsol": -10.6}, "η_in_HSE06": 0.55}, {"nucleus": "⁹¹Zr", "count": 1, "place_Å": "-2.03 -1.11 -2.11", "from_the_nearest_atom_with_the_most_spin_Å": 3.11, "neighbours": "7 O at 2.04 to 2.29 Å", "spin_on_each_atom": {"HSE06": 0.011, "DD-PBE0": 0.012, "r²SCAN": 0.013, "PBEsol": 0.015}, "spin_in_its_sphere_in_HSE06": {"s": 0.003, "p": 0.001, "d": 0.007}, "isotropic_a_MHz": {"HSE06": -18.2, "DD-PBE0": -18.5, "r²SCAN": -17.9, "PBEsol": -20.5}, "axial_b_MHz": {"HSE06": -2.84, "DD-PBE0": -2.92, "r²SCAN": -2.83, "PBEsol": -3.47}, "principal_values_in_HSE06_MHz": [-23.9, -15.6, -15.1], "axis_of_b_in_HSE06": "0.66 0.69 0.29", "quadrupole_coupling_eQVzz/h_MHz": {"HSE06": -36.1, "DD-PBE0": -36.1, "r²SCAN": -35.8, "PBEsol": -35.8}, "η_in_HSE06": 0.83}, {"nucleus": "¹⁷O", "count": 1, "place_Å": "-1.21 3.51 -0.26", "from_the_nearest_atom_with_the_most_spin_Å": 2.75, "neighbours": "3 Zr at 2.06 to 2.13 Å", "spin_on_each_atom": {"HSE06": 0.025, "DD-PBE0": 0.025, "r²SCAN": 0.028, "PBEsol": 0.034}, "spin_in_its_sphere_in_HSE06": {"s": 0.001, "p": 0.021}, "isotropic_a_MHz": {"HSE06": -8.32, "DD-PBE0": -8.14, "r²SCAN": -9.91, "PBEsol": -7.5}, "core's_part_of_a_in_HSE06_MHz": 3.38, "axial_b_MHz": {"HSE06": -4.32, "DD-PBE0": -4.45, "r²SCAN": -4.88, "PBEsol": -5.46}, "principal_values_in_HSE06_MHz": [-17.0, -4.04, -3.97], "axis_of_b_in_HSE06": "-0.41 0.91 0.04", "quadrupole_coupling_eQVzz/h_MHz": {"HSE06": -0.87, "DD-PBE0": -0.84, "r²SCAN": -0.74, "PBEsol": -0.72}, "η_in_HSE06": 0.28}, {"nucleus": "⁹¹Zr", "count": 1, "place_Å": "1.04 1.61 -2.58", "from_the_nearest_atom_with_the_most_spin_Å": 3.14, "neighbours": "7 O at 2.08 to 2.28 Å", "spin_on_each_atom": {"HSE06": 0.007, "DD-PBE0": 0.008, "r²SCAN": 0.008, "PBEsol": 0.01}, "spin_in_its_sphere_in_HSE06": {"s": 0.002, "p": 0.001, "d": 0.004}, "isotropic_a_MHz": {"HSE06": -13.1, "DD-PBE0": -13.9, "r²SCAN": -12.9, "PBEsol": -15.5}, "axial_b_MHz": {"HSE06": -1.8, "DD-PBE0": -1.87, "r²SCAN": -1.77, "PBEsol": -2.24}, "principal_values_in_HSE06_MHz": [-16.7, -11.3, -11.3], "axis_of_b_in_HSE06": "0.62 0.61 -0.49", "quadrupole_coupling_eQVzz/h_MHz": {"HSE06": -44.6, "DD-PBE0": -44.7, "r²SCAN": -43.6, "PBEsol": -44.7}, "η_in_HSE06": 0.25}, {"nucleus": "⁹¹Zr", "count": 1, "place_Å": "-2.50 2.03 0.40", "from_the_nearest_atom_with_the_most_spin_Å": 2.25, "neighbours": "6 O at 2.06 to 2.27 Å and 1 N at 2.25 Å", "spin_on_each_atom": {"HSE06": -0.005, "DD-PBE0": -0.004, "r²SCAN": -0.006, "PBEsol": -0.001}, "spin_in_its_sphere_in_HSE06": {"s": -0.002, "p": -0.001, "d": -0.005}, "isotropic_a_MHz": {"HSE06": 11.3, "DD-PBE0": 10.6, "r²SCAN": 12.1, "PBEsol": 9.09}, "axial_b_MHz": {"HSE06": 0.81, "DD-PBE0": 0.77, "r²SCAN": 0.81, "PBEsol": 0.63}, "principal_values_in_HSE06_MHz": [13.0, 11.0, 10.1], "axis_of_b_in_HSE06": "0.87 -0.26 -0.42", "quadrupole_coupling_eQVzz/h_MHz": {"HSE06": 20.8, "DD-PBE0": 20.8, "r²SCAN": 20.5, "PBEsol": 20.1}, "η_in_HSE06": 0.62}, {"nucleus": "¹⁷O", "count": 1, "place_Å": "-1.18 -1.78 -0.28", "from_the_nearest_atom_with_the_most_spin_Å": 2.65, "neighbours": "2 Zr at 2.03 to 2.12 Å and 1 Sc at 2.12 Å", "spin_on_each_atom": {"HSE06": 0.022, "DD-PBE0": 0.023, "r²SCAN": 0.025, "PBEsol": 0.031}, "spin_in_its_sphere_in_HSE06": {"s": 0.001, "p": 0.016}, "isotropic_a_MHz": {"HSE06": -4.67, "DD-PBE0": -4.5, "r²SCAN": -6.58, "PBEsol": -3.65}, "core's_part_of_a_in_HSE06_MHz": 2.74, "axial_b_MHz": {"HSE06": -3.54, "DD-PBE0": -3.64, "r²SCAN": -4.04, "PBEsol": -4.5}, "principal_values_in_HSE06_MHz": [-11.8, -1.36, -0.9], "axis_of_b_in_HSE06": "-0.31 0.83 0.46", "quadrupole_coupling_eQVzz/h_MHz": {"HSE06": 0.25, "DD-PBE0": 0.22, "r²SCAN": 0.18, "PBEsol": 0.21}, "η_in_HSE06": 0.51}], "agreement_between_methods": {"about": "Each is against HSE06. The overlap is 1 − Σ|s − s′|/Σ(|s| + |s′|) over all atoms, and is 1 where their spins are the same. The counts and the mean are over the shells above that have a principal value of 5 MHz or more in HSE06, and the mean is of the changes' sizes, in the principal value whose axis lies nearest to that of HSE06's largest. DD-PBE0 has nearly HSE06's share of exact exchange in this host, so their agreement is little test.", "DD-PBE0": {"overlap_of_the_atoms'_spins": 0.99, "shells_with_the_same_sign_of_a": "8 of 8", "same_strongest_shell": true, "mean_change_in_the_largest_principal_value_percent": 3}, "r²SCAN": {"overlap_of_the_atoms'_spins": 0.98, "shells_with_the_same_sign_of_a": "8 of 8", "same_strongest_shell": true, "mean_change_in_the_largest_principal_value_percent": 14}, "PBEsol": {"overlap_of_the_atoms'_spins": 0.93, "shells_with_the_same_sign_of_a": "8 of 8", "same_strongest_shell": true, "mean_change_in_the_largest_principal_value_percent": 15}}, "host_crystal": {"space_group": "P2_1/c", "primitive_cell_Å": ["5.1534 0.0000 -0.0098", "0.0000 5.2249 0.0000", "-0.8617 0.0000 5.2606"], "supercell_matrix": [[-1, -2, -1], [1, -2, 1], [-2, 1, 1]], "nearest_image_Å": 12.5}, "run_times": ["a rough start in PBEsol or PBEsol+U, an HSE06 relaxation, and the couplings in HSE06 and then in the three other methods, in VASP (144 atoms): 11,235 s on 16 vCPUs (AMD EPYC)."]}